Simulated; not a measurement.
{"formula": "ScZrIn2", "space_group": "P4/mmm", "property": "plasma frequency and Fermi velocity", "method": {"name": "r²SCAN", "program": "The DFT code and BoltzTraP2 26.3.1", "known_error": "In our tests on 28 metals, its plasma frequencies missed the measured ones by 13% in the median and were mostly too high, most of all in the magnets Fe and FeSn, at 1.7 and 2.6 times the measured."}, "notes": ["BoltzTraP2 interpolated the bands from 216 irreducible k-points. The sums over the Fermi surface are at 300 K, without spin–orbit coupling. The plasma frequency is Drude's, unscreened. All electrons are taken to have one mean free path λ, which isn't calculated. Correlations that make electrons heavier are left out.", "These are the figures of the magnetic order that is given, and can change much with that order.", "The remaining notes are on the crystal's structure and ground state.", "r²SCAN can give a metal moments that are too large, or that the real one lacks, and can choose the wrong order."], "caution": "The crystal's structure or ground state is in some doubt; see the notes after the results.", "structure": {"cell": {"a": 3.16, "c": 8.842}, "sites": [["Sc", "1a", 0, 0, 0], ["Zr", "1b", 0, 0, 0.5], ["In", "2h", 0.5, 0.5, 0.2495]], "relaxed_in": "r²SCAN", "starting_structure": "a calculated one from the Alexandria database"}, "values": {"plasma_frequency_eV": 4.26, "rms_fermi_velocity_1e5_m_per_s": 5.19, "resistivity_times_mean_free_path_1e-16_ohm_m2": 14.8, "lowest_plasma_frequency_eV": 3.51, "highest_plasma_frequency_eV": 4.59, "resistivity_times_mean_free_path_along_best_axis_1e-16_ohm_m2": 13.0, "resistivity_times_mean_free_path_along_worst_axis_1e-16_ohm_m2": 20.3, "spin_polarisation_of_current_percent": 4}, "ground_state": {"method": "r²SCAN", "program": "dft", "energy_above_hull_meV_per_atom": 2, "magnetic_order": "ferromagnetic", "kind_of_order_is_decided_in_this_method": false}, "notes_on_the_results": {"notes": ["The plasma frequency is 4.59 eV in the ab plane and 3.51 along c, with a root mean square of 4.26.", "The resistivity times λ is 13.0 × 10⁻¹⁶ Ω m² in the ab plane and 20.3 along c, with a harmonic mean of 14.8.", "The mean plasma frequency is 3.07 eV for the majority spin and 2.96 eV for the minority spin, which add in squares. In these sums the two spins have 0.34 and 0.23 states per eV and atom, with root-mean-square velocities of 4.84 and 5.66 × 10⁵ m/s. With one relaxation time, the current's spin polarisation is 4%, in favour of the majority spin.", "The remaining notes are on the crystal's structure and ground state.", "The magnetic order is undecided, since the lowest states are too close to rank with confidence."]}, "run_times": {"this_property": ["r²SCAN single point with band energies, 3 runs (4 atoms, 2,700 k-points, spin-polarised): from 12 s (bands at 98 k-points) to 16 s (bands at 216 k-points) on 16 vCPUs (AMD EPYC), summing to 43 s.", "BoltzTraP2, band interpolation and Boltzmann transport, 2 runs (4 atoms, 8 bands): 12 s (98 irreducible k-points) and 12 s (216 irreducible k-points) on 4 vCPUs (Intel Xeon).", "Together these used 13 vCPU-minutes."]}}